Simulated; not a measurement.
{"formula": "BaAuInGe2", "space_group": "I4mm", "property": "Mössbauer parameters", "of": {"nucleus": "197Au"}, "method": {"name": "r²SCAN", "program": "dft", "known_error": "Those of linear gold(I) were 11 to 38% too small, and those of square-planar gold(III) up to 1.9 mm/s off, most of all where the measured one is near zero."}, "notes": ["Spin–orbit coupling is left out, which can move the gradients at and beside Au and In. In our tests it moved some heavy elements' by next to nothing, and Bi's in Bi₂Se₃ by over half.", "The line was fitted to shifts from −1.47 to +2.45 mm/s, so one outside that range may be further off."], "structure": {"cell": {"a": 4.786, "c": 10.767}, "sites": [["Ba", "2a", 0, 0, 0], ["Au", "2a", 0, 0, 0.3595], ["In", "2a", 0, 0, 0.6172], ["Ge", "4b", 0, 0.5, 0.2557]], "relaxed_in": "r²SCAN", "starting_structure": "a calculated one from the Open Quantum Materials Database"}, "values": {"sites": {"Au": {"isomer_shift_mm_per_s": null, "quadrupole_splitting_mm_per_s": -0.19, "Vzz_1e21_V_per_m2": -1.8, "asymmetry": 0, "Vzz_axis": "along c (towards a neighbouring In)"}}}, "ground_state": {"method": "r²SCAN", "program": "dft", "energy_above_hull_meV_per_atom": 57, "magnetic_order": "none"}, "notes_on_the_results": {"notes": ["The parameters are for atoms at rest. Velocities are for the γ ray of 77.3 keV. The splitting has the sign of eQVzz, for the ground level's tabulated quadrupole moment Q of +547 mb (Stone, IAEA, INDC(NDS)-0833, 2021).", "At Au the isomer shift comes out as +3.02 mm/s.", "At Au, a coarser mesh of k-points changes the quadrupole splitting by 0.02 mm/s.", "By Löwdin's projections in the DFT code, Au's d orbitals hold 9.55 electrons, and dxy + dx²−y² − (dxz + dyz)/2 − dz² is −0.06, with z along the axis of Vzz. These counts move charge from anions to cations, so they compare only between sites with like neighbours, and to about 0.03 electron. A positive imbalance makes Vzz more positive, but uneven p orbitals, which aren't counted, often outweigh it.", "The isomer shift is against a source in Pt, from the density at the nucleus by a straight line that is fitted to the measured shifts of 12 sites. It misses those by nearly a fifth of their range, so the shift isn't given as a value."]}, "run_times": {"this_property": ["r²SCAN single point with electric field gradients (5 atoms, 3,200 k-points): 31 s on 4 vCPUs (Intel Xeon).", "r²SCAN single point with electric field gradients on a coarser k-mesh as a check (5 atoms, 1,600 k-points): 43 s on 4 vCPUs (Intel Xeon).", "r²SCAN single point (5 atoms, 800 k-points): 19 s on 4 vCPUs (AMD EPYC).", "Together these used 6.2 vCPU-minutes."]}}